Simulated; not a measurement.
{"formula": "Ta2O5", "space_group": "Cm", "property": "refractive index and optical absorption", "method": {"name": "r²SCAN by independent particles, moved to HSE06's gap, without excitons, local fields, phonons or spin–orbit coupling", "program": "dft", "known_error": "In our tests on 54 crystals with direct gaps over 1.2 eV, it missed the refractive index measured below the gap by 3% on average, while Abbe numbers were about a quarter too high, and absorption near the edge was often only half the measured."}, "notes": ["The onsets share the error of HSE06's gap. In our tests on 35 oxides of early transition metals to which it gave over 4 eV, HSE06's gap was always wider than the measured one, mostly an edge of absorption, by 1.0 eV on average.", "Coordinates of k are in the reciprocal axes of the conventional cell.", "The remaining notes are on the crystal's structure and ground state.", "In a wide-gap oxide of Ti, V, Nb, Ta, Mo or W, the gap in r²SCAN is typically 0 to 15% below the measured edge of absorption, by our tests."], "caution": "The crystal's structure or ground state is in some doubt; see the notes after the results.", "structure": {"cell": {"a": 12.646, "b": 6.989, "c": 7.149, "beta": 121.84}, "sites": [["Ta", "2a", 0, 0, 0], ["Ta", "2a", 0.0483, 0, 0.5536], ["Ta", "2a", 0.4796, 0, 0.4523], ["Ta", "2a", 0.5438, 0, 0.0457], ["Ta", "4b", 0.2739, 0.2641, 0.0405], ["O", "2a", 0.0739, 0, 0.3191], ["O", "2a", 0.3158, 0, 0.161], ["O", "2a", 0.5091, 0, 0.7394], ["O", "2a", 0.5946, 0, 0.3662], ["O", "2a", 0.7285, 0, 0.1449], ["O", "2a", 0.8262, 0, 0.9456], ["O", "2a", 0.9562, 0, 0.7042], ["O", "4b", 0.1249, 0.208, 0.0603], ["O", "4b", 0.165, 0.1948, 0.737], ["O", "4b", 0.4239, 0.2005, 0.9943], ["O", "4b", 0.4255, 0.269, 0.3751]], "relaxed_in": "r²SCAN", "starting_structure": "a calculated one from the Materials Project"}, "values": {"refractive_index_at_long_wavelengths": 2.12, "electronic_permittivity": 4.5, "refractive_index_at_589_nm": 2.18, "refractive_index_at_589_nm_by_polarisation": {"nearly perpendicular to the bc plane": 2.11, "along b": 2.14, "at 6° from c": 2.27}, "birefringence_at_long_wavelengths": 0.143, "birefringence_at_589_nm": 0.16, "abbe_number": 29, "onset_of_direct_absorption_at_1_per_μm_eV": 4.82, "onset_above_band_gap_eV": 0.14, "onset_of_direct_absorption_at_10_per_μm_eV": 5.21, "direct_absorption_at_589_nm_per_μm": 0, "efficiency_of_an_ideal_solar_cell_0.5_μm_thick_by_direct_absorption_percent": 0.0}, "measured": ["Measured on Ta2O5 (phase not stated): electronic permittivity 4.84 (from refractive index squared).", "Measured on Ta2O5 (phase not stated): electronic permittivity 4.84 (refractive index squared).", "Measured on Ta2O5 (phase not stated): refractive index 2.24 (single crystal, at 514.5 nm).", "Measured on Ta2O5 (phase not stated): refractive index 2.28 (at 400 nm).", "Measured on Ta2O5 (phase not stated): refractive index 2.27 (at 488 nm)."], "ground_state": {"method": "r²SCAN", "program": "dft", "energy_above_hull_meV_per_atom": 56, "magnetic_order": "none"}, "notes_on_the_results": {"notes": ["Every transition is moved up by 1.07 eV, which makes the least direct gap 4.76 eV, as in HSE06. The band gap in HSE06 is 4.67 eV, and without phonons nothing is absorbed between the two.", "The transition across r²SCAN's least direct gap, at a point near k = (0, 0.39, 0.5), is weak: its Kane energy 2|p|²/m is 0.04 eV, as a mean over polarisations. The first transition at that point whose mean Kane energy is 1 eV or more lies 1.05 eV higher.", "The polarisations' onsets lie close together: their spread, from where one reaches 1 per μm to where all do, is 0.08 eV.", "Up to 12 eV, the mean ε₂, smoothed by 0.1 eV, has a peak of 6.5 at 6.7 eV.", "The remaining notes are on the crystal's structure and ground state.", "The crystal's relaxation began in space group P1 with 21 atoms in the primitive cell, and ended within 0.03 Å of the higher symmetry of space group Cm.", "The crystal lies 56 meV per atom above another structure of this formula, one built by analogy with a form of Nb₂O₅, in space group C2/c.", "Another structure of this formula, one from the Materials Project in space group C2/m, lies 42 meV per atom below the crystal."]}, "run_times": {"this_property": ["HSE06 single point with band energies (21 atoms, 3×3×3 k-mesh, bands at 9 k-points): 53 s on 16 vCPUs (AMD EPYC).", "r²SCAN single point with independent-particle optics, 2 runs (21 atoms, 4×4×4 k-mesh): 26 s (1 k-point for the optics, 66 empty bands) and 6.0 min (90 empty bands, k·p interpolation between the k-points) on 16 vCPUs (AMD EPYC).", "Together these used 2.0 vCPU-hours."]}}